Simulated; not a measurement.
{"formula": "HgZn2S3", "space_group": "Fdd2", "property": "infrared spectrum", "method": {"name": "r²SCAN, from the harmonic vibrations at Γ and the Born charges", "program": "dft", "known_error": "In our tests of r²SCAN on 200 measured infrared and Raman lines of 41 crystals, half of the frequencies were within 1.6% and nine in ten within 7%, soft ones worst, but no intensity was compared with a measurement."}, "notes": ["By symmetry, the optical modes are 17A2, seen in Raman spectra alone; and 16A1 + 18B1 + 18B2, seen in both Raman and infrared spectra.", "Only a few kinds of bond are examined in naming a mode's motion, so it may also stretch others.", "The lines are at their harmonic, transverse frequencies. Stability away from Γ wasn't calculated. Intensities are areas, averaged over directions and for a mole of the formula as it's written. A relative one has the largest as 100, and is null where symmetry forbids the line. Brackets give the direction of the field that is absorbed. Only the main shares of the kinetic energy are given.", "The values leave out spin–orbit coupling.", "The remaining notes are on the crystal's structure and ground state.", "The gap in r²SCAN is typically 20 to 30% too narrow, by our tests."], "values": {"infrared_active_lines": 52, "strongest_line_cm-1": 239, "its_intensity_km_per_mol": 510, "total_intensity_km_per_mol": 1837, "highest_polar_longitudinal_frequency_cm-1": 338, "lines": [{"frequency_cm-1": 32, "symmetry": "A1 (∥ c)", "relative_intensity": 0, "raman_active": true, "kinetic_energy": "Hg 84%"}, {"frequency_cm-1": 33, "symmetry": "B1 (∥ a)", "relative_intensity": 0, "raman_active": true, "kinetic_energy": "Hg 91%"}, {"frequency_cm-1": 35, "symmetry": "B2 (∥ b)", "relative_intensity": 0, "raman_active": true, "kinetic_energy": "Hg 83%"}, {"frequency_cm-1": 36, "symmetry": "A2", "relative_intensity": null, "raman_active": true, "kinetic_energy": "Hg 88%"}, {"frequency_cm-1": 42, "symmetry": "A2", "relative_intensity": null, "raman_active": true, "kinetic_energy": "Hg 87%"}, {"frequency_cm-1": 43, "symmetry": "B2 (∥ b)", "relative_intensity": 0, "raman_active": true, "kinetic_energy": "Hg 73%, Zn 17%"}, {"frequency_cm-1": 44, "symmetry": "B1 (∥ a)", "relative_intensity": 0, "raman_active": true, "kinetic_energy": "Hg 83%"}, {"frequency_cm-1": 45, "symmetry": "A1 (∥ c)", "relative_intensity": 0, "raman_active": true, "kinetic_energy": "Hg 77%"}, {"frequency_cm-1": 53, "symmetry": "A2", "relative_intensity": null, "raman_active": true, "kinetic_energy": "Hg 80%"}, {"frequency_cm-1": 54, "symmetry": "A1 (∥ c)", "relative_intensity": 2, "raman_active": true, "kinetic_energy": "Hg 51%, Zn 35%"}, {"frequency_cm-1": 60, "symmetry": "B1 (∥ a)", "relative_intensity": 1, "raman_active": true, "kinetic_energy": "Zn 46%, Hg 38%, S 16%"}, {"frequency_cm-1": 61, "symmetry": "B2 (∥ b)", "relative_intensity": 0, "raman_active": true, "kinetic_energy": "Zn 57%, Hg 22%, S 21%"}, {"frequency_cm-1": 67, "symmetry": "B2 (∥ b)", "relative_intensity": 1, "raman_active": true, "kinetic_energy": "Zn 52%, Hg 32%, S 17%"}, {"frequency_cm-1": 78, "symmetry": "A1 (∥ c)", "relative_intensity": 0, "raman_active": true, "kinetic_energy": "Zn 75%, S 20%"}, {"frequency_cm-1": 80, "symmetry": "B1 (∥ a)", "relative_intensity": 0, "raman_active": true, "kinetic_energy": "Zn 77%, S 21%"}, {"frequency_cm-1": 81, "symmetry": "A2", "relative_intensity": null, "raman_active": true, "kinetic_energy": "Zn 77%, S 20%"}, {"frequency_cm-1": 87, "symmetry": "A2", "relative_intensity": null, "raman_active": true, "kinetic_energy": "Zn 82%, S 16%"}, {"frequency_cm-1": 91, "symmetry": "B1 (∥ a)", "relative_intensity": 0, "raman_active": true, "kinetic_energy": "Zn 82%, S 18%"}, {"frequency_cm-1": 95, "symmetry": "B2 (∥ b)", "relative_intensity": 0, "raman_active": true, "kinetic_energy": "Zn 79%, S 17%"}, {"frequency_cm-1": 101, "symmetry": "B1 (∥ a)", "relative_intensity": 0, "raman_active": true, "kinetic_energy": "Zn 81%"}, {"frequency_cm-1": 103, "symmetry": "A1 (∥ c)", "relative_intensity": 0, "raman_active": true, "kinetic_energy": "Zn 85%"}, {"frequency_cm-1": 108, "symmetry": "B2 (∥ b)", "relative_intensity": 0, "raman_active": true, "kinetic_energy": "Zn 84%"}, {"frequency_cm-1": 117, "symmetry": "A2", "relative_intensity": null, "raman_active": true, "kinetic_energy": "Zn 73%, S 17%"}, {"frequency_cm-1": 128, "symmetry": "B1 (∥ a)", "relative_intensity": 0, "raman_active": true, "kinetic_energy": "Zn 75%, S 21%"}, {"frequency_cm-1": 143, "symmetry": "B2 (∥ b)", "relative_intensity": 2, "raman_active": true, "kinetic_energy": "Zn 67%, Hg 19%"}, {"frequency_cm-1": 151, "symmetry": "A1 (∥ c)", "relative_intensity": 0, "raman_active": true, "kinetic_energy": "Zn 73%, Hg 15%"}, {"frequency_cm-1": 155, "symmetry": "B1 (∥ a)", "relative_intensity": 2, "raman_active": true, "kinetic_energy": "Zn 73%"}, {"frequency_cm-1": 157, "symmetry": "A2", "relative_intensity": null, "raman_active": true, "kinetic_energy": "Zn 79%"}, {"frequency_cm-1": 167, "symmetry": "A1 (∥ c)", "relative_intensity": 0, "raman_active": true, "kinetic_energy": "Zn 85%"}, {"frequency_cm-1": 172, "symmetry": "B2 (∥ b)", "relative_intensity": 0, "raman_active": true, "kinetic_energy": "Zn 89%"}, {"frequency_cm-1": 173, "symmetry": "B1 (∥ a)", "relative_intensity": 0, "raman_active": true, "kinetic_energy": "Zn 90%"}, {"frequency_cm-1": 178, "symmetry": "B2 (∥ b)", "relative_intensity": 0, "raman_active": true, "kinetic_energy": "Zn 92%"}, {"frequency_cm-1": 184, "symmetry": "A2", "relative_intensity": null, "raman_active": true, "kinetic_energy": "Zn 87%"}, {"frequency_cm-1": 227, "symmetry": "A1 (∥ c)", "relative_intensity": 62, "raman_active": true, "kinetic_energy": "S 80%, Zn 16%"}, {"frequency_cm-1": 231, "symmetry": "B1 (∥ a)", "relative_intensity": 66, "raman_active": true, "kinetic_energy": "S 82%"}, {"frequency_cm-1": 239, "symmetry": "B2 (∥ b)", "relative_intensity": 100, "raman_active": true, "kinetic_energy": "S 73%, Zn 24%", "motion": "stretches Zn–S"}, {"frequency_cm-1": 243, "symmetry": "A1 (∥ c)", "relative_intensity": 39, "raman_active": true, "kinetic_energy": "S 76%, Zn 22%", "motion": "stretches Zn–S"}, {"frequency_cm-1": 249, "symmetry": "B1 (∥ a)", "relative_intensity": 37, "raman_active": true, "kinetic_energy": "S 80%, Zn 18%", "motion": "stretches Zn–S"}, {"frequency_cm-1": 250, "symmetry": "B2 (∥ b)", "relative_intensity": 0, "raman_active": true, "kinetic_energy": "S 81%, Zn 16%", "motion": "stretches Zn–S"}, {"frequency_cm-1": 250, "symmetry": "A2", "relative_intensity": null, "raman_active": true, "kinetic_energy": "S 88%"}, {"frequency_cm-1": 253, "symmetry": "A2", "relative_intensity": null, "raman_active": true, "kinetic_energy": "S 90%"}, {"frequency_cm-1": 263, "symmetry": "A1 (∥ c)", "relative_intensity": 0, "raman_active": true, "kinetic_energy": "S 90%"}, {"frequency_cm-1": 266, "symmetry": "B2 (∥ b)", "relative_intensity": 0, "raman_active": true, "kinetic_energy": "S 79%, Zn 20%", "motion": "stretches Zn–S"}, {"frequency_cm-1": 266, "symmetry": "B1 (∥ a)", "relative_intensity": 0, "raman_active": true, "kinetic_energy": "S 87%"}, {"frequency_cm-1": 273, "symmetry": "A2", "relative_intensity": null, "raman_active": true, "kinetic_energy": "S 85%", "motion": "stretches Zn–S"}, {"frequency_cm-1": 274, "symmetry": "A1 (∥ c)", "relative_intensity": 4, "raman_active": true, "kinetic_energy": "S 82%, Zn 18%", "motion": "stretches Zn–S"}, {"frequency_cm-1": 276, "symmetry": "B1 (∥ a)", "relative_intensity": 11, "raman_active": true, "kinetic_energy": "S 83%, Zn 16%", "motion": "stretches Zn–S"}, {"frequency_cm-1": 278, "symmetry": "B2 (∥ b)", "relative_intensity": 0, "raman_active": true, "kinetic_energy": "S 90%", "motion": "stretches Zn–S"}, {"frequency_cm-1": 280, "symmetry": "B2 (∥ b)", "relative_intensity": 12, "raman_active": true, "kinetic_energy": "S 85%", "motion": "stretches Zn–S"}, {"frequency_cm-1": 280, "symmetry": "A2", "relative_intensity": null, "raman_active": true, "kinetic_energy": "S 95%"}, {"frequency_cm-1": 287, "symmetry": "B1 (∥ a)", "relative_intensity": 0, "raman_active": true, "kinetic_energy": "S 81%, Zn 18%", "motion": "stretches Zn–S"}, {"frequency_cm-1": 289, "symmetry": "B2 (∥ b)", "relative_intensity": 0, "raman_active": true, "kinetic_energy": "S 88%", "motion": "stretches Zn–S"}, {"frequency_cm-1": 292, "symmetry": "A1 (∥ c)", "relative_intensity": 0, "raman_active": true, "kinetic_energy": "S 96%", "motion": "stretches Zn–S"}, {"frequency_cm-1": 293, "symmetry": "B1 (∥ a)", "relative_intensity": 0, "raman_active": true, "kinetic_energy": "S 83%, Zn 17%", "motion": "stretches Zn–S"}, {"frequency_cm-1": 300, "symmetry": "A2", "relative_intensity": null, "raman_active": true, "kinetic_energy": "S 87%", "motion": "stretches Zn–S"}, {"frequency_cm-1": 305, "symmetry": "A1 (∥ c)", "relative_intensity": 0, "raman_active": true, "kinetic_energy": "S 95%", "motion": "stretches Zn–S"}, {"frequency_cm-1": 306, "symmetry": "A2", "relative_intensity": null, "raman_active": true, "kinetic_energy": "S 90%", "motion": "stretches Zn–S"}, {"frequency_cm-1": 308, "symmetry": "B1 (∥ a)", "relative_intensity": 0, "raman_active": true, "kinetic_energy": "S 88%", "motion": "stretches Zn–S"}, {"frequency_cm-1": 311, "symmetry": "A2", "relative_intensity": null, "raman_active": true, "kinetic_energy": "S 95%", "motion": "stretches Zn–S"}, {"frequency_cm-1": 312, "symmetry": "B2 (∥ b)", "relative_intensity": 0, "raman_active": true, "kinetic_energy": "S 86%", "motion": "stretches Zn–S"}, {"frequency_cm-1": 313, "symmetry": "A1 (∥ c)", "relative_intensity": 4, "raman_active": true, "kinetic_energy": "S 92%", "motion": "stretches Zn–S"}, {"frequency_cm-1": 315, "symmetry": "B1 (∥ a)", "relative_intensity": 0, "raman_active": true, "kinetic_energy": "S 81%, Zn 19%", "motion": "stretches Zn–S"}, {"frequency_cm-1": 317, "symmetry": "A1 (∥ c)", "relative_intensity": 0, "raman_active": true, "kinetic_energy": "S 90%", "motion": "stretches Zn–S"}, {"frequency_cm-1": 319, "symmetry": "B2 (∥ b)", "relative_intensity": 0, "raman_active": true, "kinetic_energy": "S 94%", "motion": "stretches Zn–S"}, {"frequency_cm-1": 320, "symmetry": "A2", "relative_intensity": null, "raman_active": true, "kinetic_energy": "S 95%", "motion": "stretches Zn–S"}, {"frequency_cm-1": 326, "symmetry": "A2", "relative_intensity": null, "raman_active": true, "kinetic_energy": "S 86%", "motion": "stretches Zn–S"}, {"frequency_cm-1": 327, "symmetry": "B2 (∥ b)", "relative_intensity": 3, "raman_active": true, "kinetic_energy": "S 89%", "motion": "stretches Zn–S"}, {"frequency_cm-1": 329, "symmetry": "A1 (∥ c)", "relative_intensity": 6, "raman_active": true, "kinetic_energy": "S 92%", "motion": "stretches Zn–S"}, {"frequency_cm-1": 332, "symmetry": "B1 (∥ a)", "relative_intensity": 0, "raman_active": true, "kinetic_energy": "S 89%", "motion": "stretches Zn–S"}]}, "structure": {"cell": {"a": 7.88, "b": 23.652, "c": 11.056}, "sites": [["Hg", "16b", 0.0033, 0.1707, 0], ["Zn", "8a", 0, 0, 0.4993], ["Zn", "8a", 0, 0, 0.9994], ["Zn", "16b", 0.0003, 0.165, 0.4996], ["S", "16b", 0.0012, 0.2584, 0.1338], ["S", "16b", 0.0161, 0.4207, 0.6224], ["S", "16b", 0.0174, 0.0824, 0.617]], "relaxed_in": "r²SCAN", "starting_structure": "a calculated one from the Alexandria database"}, "ground_state": {"method": "r²SCAN", "program": "dft", "energy_above_hull_meV_per_atom": 21, "magnetic_order": "none"}, "notes_on_the_results": {"notes": ["The Born charges, as means over directions and each element's atoms, are 2.52 for Hg, 2.08 for Zn and −2.22 for S."]}, "run_times": {"this_property": ["r²SCAN DFPT Γ-point phonons, permittivity and Born charges with their ground state (24 atoms, 48 k-points, further k-points of its own for the field's response): 6.1 min on 16 vCPUs (AMD EPYC)."]}}